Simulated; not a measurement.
{"formula": "Ge2N3H", "space_group": "Cmc2_1", "property": "Bader charges", "method": {"name": "r²SCAN, with Bader's analysis of the density", "program": "our DFT code", "known_error": "In our tests on over 100 crystals, our DFT code's and VASP's mean charges of an element differed by 0.01 e in the median, and by about 0.3 e at most, in perchlorates, where our DFT code's match a calculation with all the electrons."}, "notes": ["Sites are numbered by element in the order of the structure's list, and are given only where an element's atoms differ by 0.05 e or more.", "A Bader charge is not an oxidation state: in a salt it's usually smaller, and in an alloy it also counts how the atoms share the space.", "Our own script averages the atoms' charges, and gives any maximum of the density on a bond between two like atoms of a non-metal or metalloid to those atoms.", "The remaining notes are on the crystal's structure and ground state.", "The gap in r²SCAN is typically 20 to 30% too narrow, by our tests."], "structure": {"cell": {"a": 9.667, "b": 5.655, "c": 5.077}, "sites": [["Ge", "8b", 0.1719, 0.1648, 0], ["N", "4a", 0, 0.2836, 0.0678], ["N", "8b", 0.2021, 0.1286, 0.6462], ["H", "4a", 0, 0.3897, 0.23]], "relaxed_in": "r²SCAN", "starting_structure": "a calculated one, made by putting other elements into a structure from the Materials Project or the Crystallography Open Database and relaxing it with the learned potential PET-OMat"}, "values": {"mean_charges_e": {"Ge": 2.2, "N": -1.61, "H": 0.43}, "charges_of_unlike_sites_e": {"N1": -1.51, "N2": -1.66}, "mean_basin_volumes_Å3": {"Ge": 8.6, "N": 16.2, "H": 3.7}}, "ground_state": {"method": "r²SCAN", "program": "our DFT code", "energy_above_hull_meV_per_atom": 0, "magnetic_order": "none"}, "run_times": {"this_property": ["Our DFT code, r²SCAN single point with Bader charges (12 atoms, 256 k-points): 43 s on 4 vCPUs (Intel Xeon)."]}}